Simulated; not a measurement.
{"formula": "Cs2Na2ZnAs2", "space_group": "R-3m", "property": "orbital make-up of the electronic states", "method": {"name": "r²SCAN+rVV10, with Löwdin's projections of the states", "program": "our DFT code", "known_error": "In our tests on 61 crystals, our DFT code and VASP agreed within 0.05 eV on a centre and 1 point on a share nine times in ten, but another choice of orbitals often changes a share by 10 to 60% of itself, and typically moves a centre by 0.1 eV, or by 0.3 for an early metal's d and 0.7 for a metal's p."}, "notes": ["Our DFT code projects the states on free atoms' orbitals, made orthogonal by Löwdin's method, and our own script averages over energy, so counts and shares are approximate.", "A shell's centre is the mean energy of the middle 80% of its filled states, over all its element's atoms, and its marks are the means around their 10% and 90% points. Its count includes its share of the bonds, so a formally empty shell has one too.", "In our tests against measurement (in arXiv:1505.05245 and arXiv:2007.11150), r²SCAN put the d states of Zn and Cd 1.6 to 3.2 eV too high.", "Energies are from the valence-band top, and states are counted down to −17 eV. A shell may have gaps between its marks, so its centre is a mean and needn't be a level. Weight in a distant band can pull a mark far out, and the centre too.", "The shares of the highest filled and the lowest empty state are means over any states that are degenerate with them. Those within 0.3 eV can differ, since a flatter band nearby can outweigh that state.", "The empty d shell of Cs isn't projected on, so the other atoms' shares take in part of that weight.", "These states are calculated without spin–orbit coupling, which would split Cs 5p."], "caution": "Some of these results are doubtful; see the notes after them.", "values": {"filled_shells": {"Cs 5p": {"electrons_per_atom": 5.9, "centre_eV": -9.32, "lower_mark_eV": -10.1, "upper_mark_eV": -8.7}, "Zn 3d": {"electrons_per_atom": 9.9, "centre_eV": -6.67, "lower_mark_eV": -6.8, "upper_mark_eV": -6.5}, "As 4s": {"electrons_per_atom": 1.8, "centre_eV": -9.43, "lower_mark_eV": -10.4, "upper_mark_eV": -6.4}, "As 4p": {"electrons_per_atom": 4.7, "centre_eV": -0.95, "lower_mark_eV": -2.9, "upper_mark_eV": -0.1}}, "shares_within_0.3_eV_of_the_valence_band_top_percent": {"As 4p": 91, "Zn 3d": 1, "the rest": 8}, "shares_within_0.3_eV_of_the_conduction_band_bottom_percent": {"As 4s": 18, "As 4p": 9, "Zn 3d": 1, "the rest": 72}, "shares_of_the_highest_filled_state_percent": {"As 4p": 94, "Zn 3d": 1, "the rest": 5}, "shares_of_the_lowest_empty_state_percent": {"As 4s": 20, "As 4p": 3, "Zn 3d": 1, "the rest": 76}}, "structure": {"cell": {"a": 5.36, "c": 30.219}, "sites": [["Cs", "6c", 0, 0, 0.2054], ["Na", "6c", 0, 0, 0.3802], ["Zn", "3a", 0, 0, 0], ["As", "6c", 0, 0, 0.0751]], "relaxed_in": "r²SCAN+rVV10", "starting_structure": "a calculated one from the Open Quantum Materials Database"}, "ground_state": {"method": "r²SCAN+rVV10", "program": "our DFT code", "energy_above_hull_meV_per_atom": 72, "magnetic_order": "none"}, "notes_on_the_results": {"notes": ["The highest energy at which Cs 5p holds most of the states is −8.42 eV, and the next band begins 1.65 eV above that.", "The rest of the states lies in shells that aren't named, such as most elements' outer s, or in no orbital, as between the atoms. At the conduction-band bottom it is so large that the named shells are a poor description. Most metals' empty p shells aren't projected on, so their neighbours' counts and shares take in part of that weight.", "The remaining notes are on the crystal's structure and ground state.", "At its size, the gap in r²SCAN+rVV10 is typically 20 to 40% too narrow, by our tests, and can be under half the real one."]}, "run_times": {"this_property": ["Our DFT code, r²SCAN+rVV10 single point with density of states (7 atoms, 6×6×6 k-mesh, 12×12×12 k-mesh for the density of states): 34 s on 16 vCPUs (Intel Xeon)."]}}